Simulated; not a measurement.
{"formula": "Hf2Mo3Si", "space_group": "P6_3/mmc", "property": "optical response and colour of a metal", "method": {"name": "r²SCAN", "program": "dft", "known_error": "In our tests on 21 metals, its reflectance near 633 nm missed the measured one by 4 percentage points in the median, but by 19 to 28 in copper, TiN and AuAl₂, and in an earlier test by 38 in VN."}, "notes": ["The spectrum is that of independent particles, without local fields or spin–orbit coupling. The free electrons' damping isn't calculated, but taken as 0.1 eV. The transitions between bands are smeared by 0.1 eV, and their lifetimes, which would smooth peaks and dips, are left out.", "A reflectance is a flat surface's at normal incidence, and the colour is that of its mirror reflection in daylight. They and ε are means over polarisations. The film is free-standing and has that mean ε, and the sunlight is AM1.5G. The sphere is far smaller than the wavelength, and a value for a range is a mean over photon energy.", "The lowest plasmon is taken as the first energy at which ε₁ rises through zero with an ε₂ under 2, or under 5 if that zero is sharp. The strongest peak of energy loss can lie far higher. Over 8 eV ε₁ often grazes zero, so the plasmon can be many eV wide, and another zero could have counted. Its energy hasn't been tested against measurement."], "values": {"unscreened_plasma_energy_of_free_electrons_eV": 4.21, "least_unscreened_plasma_energy_over_polarisations_eV": 4.05, "polarisation_of_plasmon_and_onset": "none, as they are those of the mean ε", "lowest_plasmon_eV": 20.69, "interband_onset_eV": null, "reflectance_percent": {"450 nm": 59, "550 nm": 57, "633 nm": 59, "650 nm": 59}, "permittivity_at_633_nm": {"ε1": 0.94, "ε2": 29}, "interband_ε2": {"0.5 eV": 74, "0.75 eV": 53, "1 eV": 40, "1.25 eV": 38, "1.5 eV": 37, "2 eV": 28, "3 eV": 22, "5 eV": 9.2}, "colour_CIELAB": {"L*": 80, "a*": 2, "b*": -1, "C*": 2}, "sunlight_absorbed_by_an_opaque_piece_percent": 38, "daylight_through_a_10_nm_film_percent": 16, "width_of_hyperbolic_range_eV": 0.0, "absorption_of_a_small_sphere_in_water_um2_per_um3": {"400 to 700 nm": 10, "700 to 1350 nm": 3.8}, "mean_interband_ε2_from_800_to_2500_nm": 46}, "structure": {"cell": {"a": 5.259, "c": 8.597}, "sites": [["Hf", "4f", "1/3", "2/3", 0.0634], ["Mo", "6h", 0.8292, 0.6584, 0.25], ["Si", "2a", 0, 0, 0]], "relaxed_in": "r²SCAN", "starting_structure": "a calculated one from the Materials Project"}, "ground_state": {"method": "r²SCAN", "program": "dft", "energy_above_hull_meV_per_atom": 88, "magnetic_order": "none"}, "notes_on_the_results": {"notes": ["The free electrons' plasma energy is 4.21 eV (4.3 across c and 4.1 along c). The mean ε₁ first rises through zero at 1.01 eV, but with an ε₂ of 42 that is too damped to count as a plasmon. The lowest zero that is sharp, or has little loss, is the plasmon at 20.69 eV.", "The mean ε₂ of the transitions between bands is already over 1 at 0.3 eV, the lowest energy that is looked at, so no onset is given. A clear window, in which it stays under 1 just above the plasmon, is looked for only where the plasmon lies under 5 eV.", "At 633 nm, by axis, ε is 1.7 + 29i across c and −0.53 + 27i along c.", "The absorption of a small sphere of it in water has no strong, clear peak between 0.5 and 5 eV, but rises to 58 μm² per μm³ by 5 eV. The sphere's plasmon needs ε₁ near −3.5 and a small ε₂.", "From 1.31 eV to 2.70 eV, ε₁ is negative for one polarisation and positive for another, and that is the widest of several such stretches. But to count as hyperbolic it has to be larger in size than ε₂ in both, and no such range is 0.05 eV wide. Within that stretch it comes nearest at 1.55 eV, where ε is 6.5 + 36i across c and −7.2 + 39i along c."]}, "run_times": {"this_property": ["r²SCAN single point with independent-particle optics (12 atoms, 320 k-points, 212 bands, k·p interpolation between the k-points): 2.4 min on 4 vCPUs (Intel Xeon)."]}}